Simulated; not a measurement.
{"formula": "Y3Mg4", "space_group": "I4/mmm", "property": "magnetic ground state among collinear orders", "method": {"name": "r²SCAN", "program": "dft", "known_error": "On metals with no moment on V to Ni or in an f shell in our tests, it told rightly whether a magnet has a net moment or is an antiferromagnet in 4 of 7, gave moments to 7 of 18 that have no magnetic order, and made weak magnets' moments several times too large. Its competing phases and elements may have used any of our builds. Put on one zero, their energies agreed within 0.13 meV per atom in nine of ten, but about one magnetic run in fifty ended in another state."}, "notes": ["The moments are spins alone, and a site's is that within a sphere whose radius is about 0.4 of its atom's shortest bond.", "A label such as Y2 counts that element's sites, in the structure's order."], "caution": "Some of these results are doubtful; see the notes after them.", "values": {"magnetic_order": "ferromagnetic", "kind_of_order_is_decided_in_this_method": false, "net_moment_μB_per_formula_unit": 0.44, "magnetisation_T": 0.027, "site_moments_μB": {"Y2": 0.13}, "spin_polarisation_at_fermi_level_percent": -1, "list_of_orders": [{"order": "parallel spins", "energy_meV_per_magnetic_atom": 0}, {"order": "no moments", "energy_meV_per_magnetic_atom": 3.0}]}, "structure": {"cell": {"a": 3.461, "c": 31.791}, "sites": [["Y", "2a", 0, 0, 0], ["Y", "4e", 0, 0, 0.292], ["Mg", "4e", 0, 0, 0.1334], ["Mg", "4e", 0, 0, 0.4272]], "relaxed_in": "r²SCAN", "starting_structure": "a calculated one from the Alexandria database"}, "ground_state": {"method": "r²SCAN", "program": "dft", "energy_above_hull_meV_per_atom": 59}, "notes_on_the_results": {"notes": ["By their coarse meshes of k-points, the list's energies can be several meV off.", "The polarisation is averaged over about 0.1 eV, and is negative since it favours the minority spin.", "The magnetic order is undecided, since the lowest states are too close to rank with confidence. One of them has no moments, and the values are for another. DFT often gives a metal weak moments that the real one lacks, so this one's may not be real.", "No state is clearly lower than this one, of those found from nine collinear starts. The list's distances and energies, per magnetic atom, are from rougher runs with fewer k-points, on the structure relaxed from parallel spins. With the full k-points, and relaxed only where that promised a gain, the best other state lies 2.9 meV per magnetic atom higher. One rougher run, whose opposed spins are slight within the atomic spheres, ended 1.0 meV per magnetic atom below parallel spins, and isn't counted among the other states. The atoms that count as magnetic here are 2/3 of the Y."]}}